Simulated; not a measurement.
{"formula": "Y2IrPtIn4", "space_group": "Amm2", "property": "plasma frequency and Fermi velocity", "method": {"name": "r²SCAN", "program": "The DFT code and BoltzTraP2 26.3.1", "known_error": "In our tests on 28 metals, its plasma frequencies missed the measured ones by 13% in the median and were mostly too high, most of all in the magnets Fe and FeSn, at 1.7 and 2.6 times the measured."}, "notes": ["BoltzTraP2 interpolated the bands from 1400 irreducible k-points. The sums over the Fermi surface are at 300 K, without spin–orbit coupling. The plasma frequency is Drude's, unscreened. All electrons are taken to have one mean free path λ, which isn't calculated. Correlations that make electrons heavier are left out."], "structure": {"cell": {"a": 7.7, "b": 4.382, "c": 10.4}, "sites": [["Y", "2a", 0, 0, 0], ["Y", "2b", 0.5, 0, 0.1445], ["Ir", "2a", 0, 0, 0.2887], ["Pt", "2b", 0.5, 0, 0.8568], ["In", "4c", 0.1983, 0, 0.7131], ["In", "4c", 0.2988, 0, 0.4324]], "relaxed_in": "r²SCAN", "starting_structure": "a calculated one from the Open Quantum Materials Database"}, "values": {"plasma_frequency_eV": 4.08, "rms_fermi_velocity_1e5_m_per_s": 5.25, "resistivity_times_mean_free_path_1e-16_ohm_m2": 16.4, "lowest_plasma_frequency_eV": 3.9, "highest_plasma_frequency_eV": 4.39, "resistivity_times_mean_free_path_along_best_axis_1e-16_ohm_m2": 15.2, "resistivity_times_mean_free_path_along_worst_axis_1e-16_ohm_m2": 17.9}, "ground_state": {"method": "r²SCAN", "program": "dft", "energy_above_hull_meV_per_atom": 7, "magnetic_order": "none"}, "notes_on_the_results": {"notes": ["The plasma frequency is 4.39 eV along b, 3.93 along a and 3.90 along c, with a root mean square of 4.08. On their own k-mesh, these sums have 0.51 states per eV and atom at the Fermi level.", "The resistivity times λ is 15.2 × 10⁻¹⁶ Ω m² along b, 16.3 along a and 17.9 along c, with a harmonic mean of 16.4."]}, "run_times": {"this_property": ["r²SCAN single point with band energies (8 atoms, 240 k-points, bands at 90 k-points): 36 s on 4 vCPUs (AMD EPYC).", "r²SCAN single point with band energies, 6 runs (8 atoms, 240 k-points): from 18 s (bands at 228 k-points) to 33 s (bands at 1,400 k-points) on 16 vCPUs (AMD EPYC), summing to 2.4 min.", "BoltzTraP2, band interpolation and Boltzmann transport, 4 runs (8 atoms, 5 bands): from 6 s (90 irreducible k-points) to 16 s (1,400 irreducible k-points) on 4 vCPUs (AMD EPYC), summing to 36 s.", "Together these used 43 vCPU-minutes."]}}